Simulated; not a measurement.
{"formula": "ZnS", "space_group": "P6_3mc", "property": "infrared spectrum", "method": {"name": "r²SCAN, from the harmonic vibrations at Γ and the Born charges", "program": "dft", "known_error": "In our tests of r²SCAN on 200 measured infrared and Raman lines of 41 crystals, half of the frequencies were within 1.6% and nine in ten within 7%, soft ones worst, but no intensity was compared with a measurement."}, "notes": ["By symmetry, the optical modes are 2E2, seen in Raman spectra alone; A1 + E1, seen in both Raman and infrared spectra; and 2B1, seen in neither.", "The lines are at their harmonic, transverse frequencies. Stability away from Γ wasn't calculated. Intensities are areas, averaged over directions and for a mole of the formula as it's written. A relative one has the largest as 100, and is null where symmetry forbids the line. Brackets give the direction of the field that is absorbed. Only the main shares of the kinetic energy are given. A line with no motion named may still stretch bonds.", "The remaining notes are on the crystal's structure and ground state.", "The gap in r²SCAN is typically 20 to 30% too narrow, by our tests."], "values": {"infrared_active_lines": 2, "strongest_line_cm-1": 275, "its_intensity_km_per_mol": 340, "total_intensity_km_per_mol": 527, "highest_polar_longitudinal_frequency_cm-1": 343, "lines": [{"frequency_cm-1": 72, "symmetry": "E2", "relative_intensity": null, "raman_active": true, "kinetic_energy": "Zn 75%, S 25%"}, {"frequency_cm-1": 196, "symmetry": "B1", "relative_intensity": null, "raman_active": false, "kinetic_energy": "Zn 97%"}, {"frequency_cm-1": 271, "symmetry": "A1 (∥ c)", "relative_intensity": 55, "raman_active": true, "kinetic_energy": "S 67%, Zn 33%", "motion": "stretches Zn–S"}, {"frequency_cm-1": 275, "symmetry": "E1 (⊥ c)", "relative_intensity": 100, "raman_active": true, "kinetic_energy": "S 67%, Zn 33%", "motion": "stretches Zn–S"}, {"frequency_cm-1": 282, "symmetry": "E2", "relative_intensity": null, "raman_active": true, "kinetic_energy": "S 75%, Zn 25%", "motion": "stretches Zn–S"}, {"frequency_cm-1": 339, "symmetry": "B1", "relative_intensity": null, "raman_active": false, "kinetic_energy": "S 97%"}]}, "measured": ["Measured on ZnS (zincblende, F-43m): zone-centre LO phonon 350 cm⁻¹.", "Measured on ZnS (sphalerite, F-43m): zone-centre LO phonon 355 cm⁻¹.", "Measured on ZnS (cubic, F-43m): zone-centre LO phonon 349 cm⁻¹."], "structure": {"cell": {"a": 3.806, "c": 6.245}, "sites": [["Zn", "2b", "1/3", "2/3", 0], ["S", "2b", "1/3", "2/3", 0.3743]], "relaxed_in": "r²SCAN", "starting_structure": "a measured one from the Crystallography Open Database"}, "ground_state": {"method": "r²SCAN", "program": "dft", "energy_above_hull_meV_per_atom": 0, "magnetic_order": "none"}, "notes_on_the_results": {"notes": ["The Born charges, as means over directions and each element's atoms, are 1.97 for Zn and −1.97 for S."]}, "run_times": {"this_property": ["r²SCAN DFPT Γ-point phonons, permittivity and Born charges with their ground state (4 atoms, 245 k-points, 384-point k-mesh for the field's response in a reduced basis): 3.4 min on 4 vCPUs (Intel Xeon)."]}}